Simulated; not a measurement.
{"formula": "YO", "space_group": "P-3m1", "property": "refractive index and optical absorption", "method": {"name": "r²SCAN+rVV10 by independent particles, moved to HSE06's gap, without excitons, local fields, phonons or spin–orbit coupling", "program": "dft", "known_error": "In our tests on 54 crystals with direct gaps over 1.2 eV, it missed the refractive index measured below the gap by 3% on average, while Abbe numbers were about a quarter too high, and absorption near the edge was often only half the measured."}, "notes": ["Local fields would lower the index and the absorption most for light polarised perpendicular to its layers. In our tests on four layered semiconductors, that index less the one within the layers was 0.2 to 0.6 too high, so a large birefringence may be half the real one, and a small one many times too small or of the wrong sign.", "The onsets share the error of HSE06's gap. In our tests on 150 semiconductors to which it gave 1 to 4 eV, HSE06 missed the measured gap by 0.3 eV on average, and was up to about 1 eV too narrow in ionic ones."], "caution": "The crystal's structure or ground state is in some doubt; see the notes after the results.", "structure": {"cell": {"a": 3.72, "c": 6.246}, "sites": [["Y", "2d", "1/3", "2/3", 0.2323], ["O", "2d", "1/3", "2/3", 0.859]], "relaxed_in": "r²SCAN+rVV10", "starting_structure": "a calculated one from the Alexandria database"}, "values": {"refractive_index_at_long_wavelengths": 2.88, "electronic_permittivity": 8.32, "refractive_index_at_589_nm": 2.64, "refractive_index_at_589_nm_by_polarisation": {"across c": 2.67, "along c": 2.84}, "birefringence_at_long_wavelengths": 0.339, "birefringence_at_589_nm": 0.174, "abbe_number": null, "onset_of_direct_absorption_at_1_per_μm_eV": 1.44, "onset_above_band_gap_eV": 0.29, "onset_of_direct_absorption_at_10_per_μm_eV": 1.63, "direct_absorption_at_589_nm_per_μm": 34, "efficiency_of_an_ideal_solar_cell_0.5_μm_thick_by_direct_absorption_percent": 24.2}, "ground_state": {"method": "r²SCAN+rVV10", "program": "dft", "energy_above_hull_meV_per_atom": 78, "magnetic_order": "none"}, "notes_on_the_results": {"notes": ["Every transition is moved up by 0.42 eV, which makes the least direct gap 1.43 eV, as in HSE06. The band gap in HSE06 is 1.15 eV, and without phonons nothing is absorbed between the two.", "The transition across r²SCAN+rVV10's least direct gap, at H, is weak: its Kane energy 2|p|²/m is 0.38 eV, as a mean over polarisations (0.00 across c and 1.2 along c). The first transition at that point whose mean Kane energy is 1 eV or more lies 1.41 eV higher.", "Some polarisation reaches 1 per μm at 1.43 eV, and at 1.58 eV all of them do, a spread of 0.15 eV. By axis, it is first reached at 1.58 eV across c and 1.43 eV along c.", "Up to 8 eV, the mean ε₂, smoothed by 0.1 eV, has peaks of 15 at 1.9 eV and 11 at 2.4 eV.", "Light of 589 nm lies above the direct gap, so the index there is the real part of a complex one, which we haven't tested and which can change fast with the wavelength. The mean index doesn't rise from 656 nm to 486, where it is 3.62 and 1.90, so it has no Abbe number.", "Sunlight (AM1.5G) offers 42.2 mA/cm² above the band gap of 1.15 eV, of which a film 500 nm thick on a mirror, with no reflection at its front, absorbs 30.8 by direct transitions. With only the radiative loss of a perfect absorber with that gap, a film's efficiency would be 24.2%.", "The remaining notes are on the crystal's structure and ground state.", "At its size, the gap in r²SCAN+rVV10 is typically 20 to 40% too narrow, by our tests, and can be under half the real one."]}, "run_times": {"this_property": ["HSE06 single point with band energies (4 atoms, 243 k-points, bands at 5 k-points): 13 s on 16 vCPUs (AMD EPYC).", "r²SCAN+rVV10 single point with independent-particle optics (4 atoms, 450 k-points, 43 bands, k·p interpolation between the k-points): 16 s on 4 vCPUs (AMD EPYC).", "r²SCAN+rVV10 single point with independent-particle optics (4 atoms, 450 k-points, 1 k-point for the optics, 17 empty bands): 9 s on 4 vCPUs (AMD EPYC).", "Together these used 5.1 vCPU-minutes."]}}